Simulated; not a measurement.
{"formula": "Y2RuInC", "space_group": "P4/mmm", "property": "electric field gradients and quadrupole couplings", "method": {"name": "r²SCAN", "program": "dft", "known_error": "In our tests on 74 crystals, 83 quadrupole couplings of various elements lay typically 10% from the measured ones, and within 25% four times in five, though small ones can be far off."}, "notes": ["The gradients are for atoms at rest. Vzz is the tensor's principal value of largest size. A coupling is the size of eQVzz/h, for the isotope's tabulated quadrupole moment Q (Stone, IAEA, INDC(NDS)-0833, 2021).", "Spin–orbit coupling is left out, which can move the gradients at and beside In. In our tests it moved some heavy elements' by next to nothing, and Bi's in Bi₂Se₃ by over half."], "caution": "Some of these results are doubtful; see the notes after them.", "values": {"sites": {"Y": {"Vzz_1e21_V_per_m2": -13.4, "asymmetry": 0.71}, "Ru": {"Vzz_1e21_V_per_m2": -20.9, "asymmetry": 0.0, "isotope": "101Ru", "quadrupole_coupling_size_MHz": 233, "highest_NQR_line_MHz": 69.9}, "In": {"Vzz_1e21_V_per_m2": -6.95, "asymmetry": 0.0, "Vzz_axis": "along c", "isotope": "115In", "quadrupole_coupling_size_MHz": 130, "highest_NQR_line_MHz": 21.6}, "C": {"Vzz_1e21_V_per_m2": -3.26, "asymmetry": 0.0}}}, "structure": {"cell": {"a": 5.018, "c": 3.932}, "sites": [["Y", "2e", 0, 0.5, 0.5], ["Ru", "1a", 0, 0, 0], ["In", "1c", 0.5, 0.5, 0], ["C", "1b", 0, 0, 0.5]], "relaxed_in": "r²SCAN", "starting_structure": "a calculated one from the Alexandria database"}, "ground_state": {"method": "r²SCAN", "program": "dft", "energy_above_hull_meV_per_atom": 0, "magnetic_order": "none"}, "notes_on_the_results": {"notes": ["By Löwdin's projections, In's p orbital along the axis of Vzz holds 0.83 electrons, and the two across it 0.80 each on average. These counts move charge from anions to cations, so they compare only between sites with like neighbours, and to about 0.03 electron. In our tests an imbalance of under 0.2 electron followed the gradient poorly.", "At Y, Ru and C, a coarser mesh of k-points may change the gradient by up to a quarter, or by 0.04 × 10²¹ V/m² where it is small."]}, "run_times": {"this_property": ["r²SCAN single point with electric field gradients, 2 runs (5 atoms): 15 s (1,782 k-points) and 23 s (3,840 k-points) on 4 vCPUs (AMD EPYC).", "r²SCAN single point (5 atoms, 882 k-points): 10 s on 4 vCPUs (AMD EPYC).", "Together these used 3.2 vCPU-minutes."]}}